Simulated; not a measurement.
{"formula": "Y3In5S12", "space_group": "P2_1/m", "property": "spin–orbit splittings at the band edges", "method": {"name": "r²SCAN with spin–orbit coupling", "program": "dft", "known_error": "In our tests on 11 semiconductors with no atom heavier than tellurium, r²SCAN's split-off energies were typically 5% under the measured ones (in Carrier and Wei, arXiv:cond-mat/0403409), while its gaps are usually too narrow, and its spin splittings have had only one test against measurement (Sakano et al., arXiv:1205.3005)."}, "notes": ["The bands, and so the gap, were made self-consistent with spin–orbit coupling, with no atom moved.", "The crystal has an inversion, which with time reversal keeps every level twofold, so no band's spins are split.", "Coordinates of k are in the reciprocal axes of the conventional cell.", "The remaining notes are on the crystal's structure and ground state.", "The gap in r²SCAN is typically 20 to 30% too narrow, by our tests."], "structure": {"cell": {"a": 10.954, "b": 3.889, "c": 21.321, "beta": 96.06}, "sites": [["Y", "2e", 0.0294, 0.25, 0.4119], ["Y", "2e", 0.7131, 0.25, 0.7149], ["Y", "2e", 0.9149, 0.25, 0.2352], ["In", "2e", 0.2396, 0.25, 0.9413], ["In", "2e", 0.3507, 0.25, 0.6666], ["In", "2e", 0.5446, 0.25, 0.1745], ["In", "2e", 0.6509, 0.25, 0.527], ["In", "2e", 0.8339, 0.25, 0.8859], ["S", "2e", 0.0602, 0.25, 0.8591], ["S", "2e", 0.1347, 0.25, 0.038], ["S", "2e", 0.1647, 0.25, 0.2106], ["S", "2e", 0.2785, 0.25, 0.3875], ["S", "2e", 0.2918, 0.25, 0.7827], ["S", "2e", 0.4215, 0.25, 0.5526], ["S", "2e", 0.4866, 0.25, 0.2903], ["S", "2e", 0.6073, 0.25, 0.8424], ["S", "2e", 0.6206, 0.25, 0.0623], ["S", "2e", 0.7989, 0.25, 0.3491], ["S", "2e", 0.8759, 0.25, 0.5087], ["S", "2e", 0.9633, 0.25, 0.6842]], "relaxed_in": "r²SCAN", "starting_structure": "a calculated one from the Materials Cloud three-dimensional crystals database, as copied in the data set Massive Atomic Diversity"}, "values": {"r²SCAN_gap_without_the_coupling_eV": 1.97, "r²SCAN_gap_with_the_coupling_eV": 1.97, "valence_top_at": "near k = (0.42, 0.15, 0.21)", "conduction_bottom_at": "zone-boundary point k = (0, 0, 0.5)", "valence_spin_splitting_meV": 0, "valence_spin_splitting_coefficient_α_eV_Å": 0, "conduction_spin_splitting_meV": 0, "conduction_spin_splitting_coefficient_α_eV_Å": 0}, "ground_state": {"method": "r²SCAN", "program": "dft", "energy_above_hull_meV_per_atom": 11, "magnetic_order": "none"}, "notes_on_the_results": {"notes": ["Without the coupling, neither edge is a threefold level that lies clear of the other bands, so no split-off energy is given."]}, "run_times": {"this_property": ["r²SCAN+SOC single point with band energies (40 atoms, 12 k-points, with a search for the band edges over many further k-points): 50 s on 16 vCPUs (AMD EPYC)."]}}